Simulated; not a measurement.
{"formula": "C9H14N2O7", "space_group": "P2_1", "property": "spin–orbit splittings at the band edges", "method": {"name": "r²SCAN with spin–orbit coupling", "program": "dft", "known_error": "In our tests on 11 semiconductors with no atom heavier than tellurium, r²SCAN's split-off energies were typically 5% under the measured ones (in Carrier and Wei, arXiv:cond-mat/0403409), while its gaps are usually too narrow, and its spin splittings have had only one test against measurement (Sakano et al., arXiv:1205.3005)."}, "notes": ["The bands, and so the gap, were made self-consistent with spin–orbit coupling, with no atom moved.", "Coordinates of k are in the reciprocal axes of the conventional cell.", "The remaining notes are on the crystal's structure and ground state.", "In a crystal of molecules, the gap in r²SCAN+rVV10 was typically 35 to 45% narrower than by G₀W₀ in our tests."], "values": {"r²SCAN_gap_without_the_coupling_eV": 3.82, "r²SCAN_gap_with_the_coupling_eV": 3.82, "valence_top_at": "near k = (0.5, 0.17, 0)", "conduction_bottom_at": "near k = (0, 0.25, 0.17)", "valence_spin_splitting_meV": 0, "conduction_spin_splitting_meV": 0}, "structure": {"cell": {"a": 5.964, "b": 7.098, "c": 12.64, "beta": 91.79}, "sites": [["C", "2a", 0.013, 0, 0.0086], ["C", "2a", 0.1422, 0.4905, 0.1883], ["C", "2a", 0.1455, 0.497, 0.071], ["C", "2a", 0.1938, 0.9023, 0.3575], ["C", "2a", 0.2047, 0.6972, 0.3258], ["C", "2a", 0.2769, 0.5355, 0.8653], ["C", "2a", 0.3694, 0.5136, 0.04], ["C", "2a", 0.394, 0.4718, 0.2184], ["C", "2a", 0.4406, 0.6227, 0.3019], ["H", "2a", 0.0641, 0.0154, 0.1712], ["H", "2a", 0.0243, 0.9347, 0.3817], ["H", "2a", 0.0435, 0.377, 0.2223], ["H", "2a", 0.1382, 0.6127, 0.3908], ["H", "2a", 0.1288, 0.2901, 0.4573], ["H", "2a", 0.1922, 0.9898, -0.0009], ["H", "2a", 0.1744, 0.6789, 0.6617], ["H", "2a", 0.2365, 0.8711, 0.6123], ["H", "2a", 0.3078, 0.9244, 0.4259], ["H", "2a", 0.3628, 0.3955, 0.4632], ["H", "2a", 0.3791, 0.151, 0.5634], ["H", "2a", 0.4063, 0.0248, 0.2588], ["H", "2a", 0.4431, 0.3319, 0.2456], ["H", "2a", 0.4553, 0.2334, 0.7317], ["O", "2a", 0.0744, 0.6686, 0.2306], ["O", "2a", 0.125, 0.7704, 0.6085], ["O", "2a", 0.2449, 0.0278, 0.2741], ["O", "2a", 0.2643, 0.3122, 0.5022], ["O", "2a", 0.3216, 0.5512, 0.7697], ["O", "2a", 0.45, 0.0454, 0.6068], ["O", "2a", 0.4831, 0.0077, 0.8784], ["N", "2a", 0.0546, 0.5198, 0.8914], ["N", "2a", 0.4393, 0.5328, 0.9432]], "relaxed_in": "r²SCAN+rVV10", "starting_structure": "a measured one from the Crystallography Open Database"}, "ground_state": {"method": "r²SCAN+rVV10", "program": "dft", "energy_above_hull_meV_per_atom": 199, "magnetic_order": "none"}, "notes_on_the_results": {"notes": ["Without the coupling, neither edge is a threefold level that lies clear of the other bands, so no split-off energy is given.", "Spins at the valence edge: the band's two branches lie within 1 meV of each other. The edge lies 0.148 Å⁻¹ from the zone-boundary point k = (0.5, 0, 0), where time reversal makes them meet, and 1.8 meV higher than the band there. That is more than the splitting, so the edge has been moved by something else, and no linear coefficient describes it.", "Spins at the conduction edge: the band's two branches lie within 1 meV of each other. The edge is a valley away from the k-points at which time reversal makes them meet, so it has no linear coefficient."]}, "run_times": {"this_property": ["r²SCAN single point, 2 runs (64 atoms): 9 s (16 k-points) and 45 s (80 k-points) on 16 vCPUs (Intel Xeon).", "r²SCAN single point with band energies, 2 runs (64 atoms, 16 k-points): 15 s (bands at 31 k-points) and 53 s (bands at 56 k-points) on 16 vCPUs.", "r²SCAN+SOC single point with band energies (64 atoms, 16 k-points, with a search for the band edges over many further k-points): 2.6 min on 16 vCPUs (Intel Xeon).", "Together these used 74 vCPU-minutes."]}}